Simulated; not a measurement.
{"formula": "Cu5Au4Zn2", "space_group": "P2/m", "property": "optical response and colour of a metal", "method": {"name": "r²SCAN", "program": "dft", "known_error": "In our tests on 21 metals, its reflectance near 633 nm missed the measured one by 4 percentage points in the median, but by 19 to 28 in copper, TiN and AuAl₂, and in an earlier test by 38 in VN."}, "notes": ["The spectrum is that of independent particles, without local fields or spin–orbit coupling. The free electrons' damping isn't calculated, but taken as 0.1 eV. The transitions between bands are smeared by 0.1 eV, and their lifetimes, which would smooth peaks and dips, are left out.", "A reflectance is a flat surface's at normal incidence, and the colour is that of its mirror reflection in daylight. They and ε are means over polarisations. The film is free-standing and has that mean ε, and the sunlight is AM1.5G. The sphere is far smaller than the wavelength, and a value for a range is a mean over photon energy.", "r²SCAN puts the filled d bands of Cu and Au too high, so any transitions from them begin too low, in a true metal by some tenths of an eV.", "The lowest plasmon is taken as the first energy at which ε₁ rises through zero with an ε₂ under 2, or under 5 if that zero is sharp."], "structure": {"cell": {"a": 6.593, "b": 2.78, "c": 8.643, "beta": 93.88}, "sites": [["Cu", "1a", 0, 0, 0], ["Cu", "2m", 0.0613, 0, 0.2895], ["Cu", "2m", 0.2988, 0, 0.8362], ["Au", "2n", 0.2158, 0.5, 0.564], ["Au", "2n", 0.3227, 0.5, 0.1036], ["Zn", "2m", 0.4341, 0, 0.3576]], "relaxed_in": "r²SCAN", "starting_structure": "a calculated one from the Alexandria database"}, "values": {"unscreened_plasma_energy_of_free_electrons_eV": 6.62, "least_unscreened_plasma_energy_over_polarisations_eV": 6.36, "polarisation_of_plasmon_and_onset": "none, as they are those of the mean ε", "lowest_plasmon_eV": null, "interband_onset_eV": null, "reflectance_percent": {"450 nm": 54, "550 nm": 61, "633 nm": 75, "650 nm": 77}, "permittivity_at_633_nm": {"ε1": -12, "ε2": 8.0}, "interband_ε2": {"0.5 eV": 128, "0.75 eV": 64, "1 eV": 34, "1.25 eV": 17, "1.5 eV": 11, "2 eV": 7.5, "3 eV": 9.1, "5 eV": 5.0}, "plasmonic_quality_−ε1/ε2_at_633_nm": 1.5, "colour_CIELAB": {"L*": 84, "a*": 6, "b*": 8, "C*": 10}, "sunlight_absorbed_by_an_opaque_piece_percent": 24, "daylight_through_a_10_nm_film_percent": 39, "width_of_hyperbolic_range_eV": 0.0, "absorption_of_a_small_sphere_in_water_um2_per_um3": {"400 to 700 nm": 24, "700 to 1350 nm": 2.1}, "mean_interband_ε2_from_800_to_2500_nm": 43}, "ground_state": {"method": "r²SCAN", "program": "dft", "energy_above_hull_meV_per_atom": 81, "magnetic_order": "none"}, "notes_on_the_results": {"notes": ["The free electrons' plasma energy is 6.62 eV (7.0 at 3° from c, 6.4 along b and 6.4 nearly perpendicular to the bc plane). The mean ε₁ first rises through zero at 8.90 eV, but with an ε₂ of 2.7 that is too damped to count as a plasmon. With such a loss a zero counts only if its width is under a fifth of its energy, and this one's width is more than that energy. The mean ε has no plasmon up to 23 eV.", "Up to 8 eV, the mean ε₂ of the transitions between bands has a local peak of 9.5 at 2.6 eV. It is already over 1 at 0.3 eV, the lowest energy that is looked at, so no onset is given.", "At 633 nm, depending on the polarisation, the reflectance runs from 70 to 79%, a contrast of 9 points.", "The absorption of a small sphere of it in water has no strong, clear peak between 0.5 and 5 eV, but rises to 88 μm² per μm³ by 5 eV. The sphere's plasmon needs ε₁ near −3.5 and a small ε₂.", "From 6.39 eV to 6.62 eV, ε₁ is negative for one polarisation and positive for another. But to count as hyperbolic it has to be larger in size than ε₂ in both, and no such range is 0.05 eV wide. Within that stretch it comes nearest at 6.52 eV, where ε is −0.35 + 4.4i perpendicular to the bc plane and 0.02 + 4.2i along c."]}, "run_times": {"this_property": ["r²SCAN single point with independent-particle optics (11 atoms, 400 k-points, 200-point k-mesh for the optics, 150 bands, k·p interpolation between the k-points): 34 s on 16 vCPUs (AMD EPYC)."]}}